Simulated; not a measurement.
{"formula": "AgAs2", "space_group": "P2_1/c", "property": "effective masses", "method": {"name": "r²SCAN without spin–orbit coupling or phonons, as the bare bands' conductivity masses, averaged over each edge's carriers at 300 K", "program": "The DFT code and BoltzTraP2 26.3.1", "known_error": "These bands' gap is far from HSE06's, which our tests don't cover, and a light band's mass can then be off by a factor of two or more."}, "notes": ["A carrier's mass is the harmonic mean over directions.", "The distance to the next band is the least at one k-point, among the states within 0.1 eV of the edge.", "Coordinates of k are in the reciprocal axes of the conventional cell."], "caution": "Some of these results are doubtful; see the notes after them.", "structure": {"cell": {"a": 6.414, "b": 5.491, "c": 8.444, "beta": 112.67}, "sites": [["Ag", "4e", 0.152, 0.0236, 0.4173], ["As", "4e", 0.2544, 0.7284, 0.7], ["As", "4e", 0.4022, 0.1071, 0.0803]], "relaxed_in": "r²SCAN", "starting_structure": "a calculated one from the Alexandria database"}, "values": {"electron_mass_mₑ": 0.24, "electron_masses_by_direction_mₑ": {"at 12° from the normal to the bc plane": 0.21, "at 12° from c": 0.25, "along b": 0.28}, "electron_density_of_states_mass_mₑ": 0.65, "effective_density_of_conduction_states_at_300_K_per_cm3": 1.3e+19, "conduction_bottom_at": "near k = (0.34, 0.42, 0.25)", "distance_to_the_next_conduction_band_eV": 0.05, "hole_mass_mₑ": 0.43, "hole_masses_by_direction_mₑ": {"at 17° from the normal to the ab plane": 0.25, "along b": 0.45, "at 17° from a": 1.4}, "hole_density_of_states_mass_mₑ": 0.55, "effective_density_of_valence_states_at_300_K_per_cm3": 1e+19, "valence_top_at": "zone-boundary point k = (0.5, 0, 0)", "distance_to_the_next_valence_band_eV": 0.79}, "ground_state": {"method": "r²SCAN", "program": "dft", "energy_above_hull_meV_per_atom": 33, "magnetic_order": "none"}, "notes_on_the_results": {"notes": ["The gap of these bands, 0.56 eV, is well under HSE06's with spin–orbit coupling, 0.95, so a light band's mass is probably too light.", "The remaining notes are on the crystal's structure and ground state.", "At its size, the gap in r²SCAN is typically 20 to 40% too narrow, by our tests, and can be under half the real one."]}, "run_times": {"this_property": ["r²SCAN single point with band energies, 6 runs (12 atoms, 90 k-points): from 11 s (bands at 63 k-points) to 23 s (bands at 320 k-points) on 16 vCPUs (AMD EPYC), summing to 1.7 min.", "r²SCAN single point with band energies (12 atoms, 90 k-points, bands at 1 k-point): 21 s on 4 vCPUs (AMD EPYC).", "BoltzTraP2, band interpolation and Boltzmann transport (12 atoms, 4 bands, 661 irreducible k-points): 28 s on 4 vCPUs (AMD EPYC).", "Together these used 31 vCPU-minutes."]}}